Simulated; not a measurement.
{"formula": "In3GaSn2", "space_group": "Cmmm", "property": "plasma frequency and Fermi velocity", "method": {"name": "r²SCAN", "program": "The DFT code and BoltzTraP2 26.3.1", "known_error": "In our tests on 28 metals, its plasma frequencies missed the measured ones by 13% in the median and were mostly too high, most of all in the magnets Fe and FeSn, at 1.7 and 2.6 times the measured."}, "notes": ["BoltzTraP2 interpolated the bands from 4005 irreducible k-points. The sums over the Fermi surface are at 300 K, without spin–orbit coupling. The plasma frequency is Drude's, unscreened. All electrons are taken to have one mean free path λ, which isn't calculated. Correlations that make electrons heavier are left out.", "The remaining notes are on the crystal's structure and ground state.", "r²SCAN puts grey tin, the reference for Sn, about 0.1 eV per atom too far below white tin, the metal (against the real difference in Mehl et al., arXiv:2010.07168). So a metal's formation energy can be about 0.1 eV too high for each Sn atom, as our fit to measured intermetallics also finds, with a wide scatter. That changes its energy above the hull only where elemental Sn is a competing phase."], "caution": "The crystal's structure or ground state is in some doubt; see the notes after the results.", "values": {"plasma_frequency_eV": 7.52, "rms_fermi_velocity_1e5_m_per_s": 11.3, "resistivity_times_mean_free_path_1e-16_ohm_m2": 10.6, "lowest_plasma_frequency_eV": 4.84, "highest_plasma_frequency_eV": 9.98, "resistivity_times_mean_free_path_along_best_axis_1e-16_ohm_m2": 6.45, "resistivity_times_mean_free_path_along_worst_axis_1e-16_ohm_m2": 21.7}, "structure": {"cell": {"a": 3.682, "b": 19.52, "c": 4.462}, "sites": [["In", "2a", 0, 0, 0], ["In", "4i", 0, 0.3138, 0], ["Ga", "2c", 0.5, 0, 0.5], ["Sn", "4j", 0, 0.1238, 0.5]], "relaxed_in": "r²SCAN", "starting_structure": "a calculated one from the Alexandria database"}, "ground_state": {"method": "r²SCAN", "program": "dft", "energy_above_hull_meV_per_atom": 106, "magnetic_order": "none"}, "notes_on_the_results": {"notes": ["The plasma frequency is 9.98 eV along a, 6.84 along c and 4.84 along b, with a root mean square of 7.52. On their own k-mesh, these sums have 0.45 states per eV and atom at the Fermi level.", "The resistivity times λ is 6.45 × 10⁻¹⁶ Ω m² along a, 12.2 along c and 21.7 along b, with a harmonic mean of 10.6.", "The remaining notes are on the crystal's structure and ground state.", "The crystal's relaxation moved far from the starting structure."]}, "run_times": {"this_property": ["r²SCAN single point with band energies (6 atoms, 336 k-points, bands at 98 k-points): 15 s on 4 vCPUs (AMD EPYC).", "r²SCAN single point with band energies, 9 runs (6 atoms, 336 k-points): from 8 s (bands at 239 k-points) to 35 s (bands at 2,003 k-points) on 16 vCPUs (AMD EPYC), summing to 2.3 min.", "BoltzTraP2, band interpolation and Boltzmann transport, 4 runs (6 atoms, 7 bands): from 15 s (98 irreducible k-points) to 25 s (585 irreducible k-points) on 4 vCPUs (AMD EPYC), summing to 82 s.", "BoltzTraP2, band interpolation and Boltzmann transport (6 atoms, 7 bands, 4,005 irreducible k-points): 78 s on 32 vCPUs (AMD EPYC).", "Together these used 85 vCPU-minutes."]}}